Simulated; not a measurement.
{"material": "amorphous Sc₀.₇La₀.₃O₁.₅ on monolayer WS₂", "family": "amorphous insulators on monolayer channels", "design": {"channel": "WS2", "host": "Sc", "guest": "La", "share": 0.3, "nitrogen": 0}, "what": "one periodic stack of amorphous Sc₀.₇La₀.₃O₁.₅ and monolayer WS₂, with two interfaces", "formula": "La13Sc31W12H8O70S24", "method": "A stack is periodic, with one perfect trigonal prismatic sheet of 12 formula units between the two faces of a film of the insulator. The film was melted and quenched alone by the learned potential PET-MAD, with every mass set to 25 u, and four hydrogens on each face, which extra anions balance (two H₂O in an oxide). Restraints kept it within 21 Å, the anions apart, and each hydrogen on an anion near its face. That potential, with D3's dispersion, laid the sheet on the film and set the stack's height. Then r²SCAN+rVV10 relaxed its atoms for up to about eight steps at Γ, and r²SCAN at one other k-point lined up the sheet and the film's middle by the potentials at their atoms. The insulator's edges are medians over 6 cells of the glass alone, which PET-MAD quenched and r²SCAN relaxed. They are from PBE0 with 1/ε∞ of exact exchange, in one snapshot of PET-MAD's zero-point and 300 K vibrations. The sheet is cut from the 2H crystal, as r²SCAN+rVV10 relaxes that. Its edges are the free sheet's in HSE06, each moved as spin–orbit coupling moves r²SCAN's. The code is our DFT code, but for the crystal, the spin–orbit shifts and the glass's ε∞, which are VASP's.", "check_against_measurements": {"summary": "This method failed its check, against 20 barriers for holes by photoemission on MoS₂ and WS₂ of one or more layers. A change of insulator was 1.31 eV off (root mean square), where 0.5 was allowed and predicting no change gives 1.28. The values were 1.0 eV off, and the worst, one each of TiO₂ and ZnO, 2.5 eV. Three changes of channel on silica were 0.95 eV off, against 0.57. Six conduction edges by internal photoemission were from 0.4 eV too low to 1.4 eV too high. These figures are from before hydrogen was tethered to the anions in the melt. The channel's gap, which the barrier for electrons subtracts, is unchecked, as are the density, the permittivity and the bonds.", "properties": {}}, "caveats": ["The barriers rest on the dipoles of the film's faces, which the potential and the assumed amount of hydrogen set, and the standard errors leave that out. The potential feels no long-range field, and nothing keeps a film unpolarised. So a stack's barriers are for the film's middle, between faces whose own can differ by 2 eV. An insulator that is grown on a sheet may meet it quite differently, and its screening of the sheet's gap isn't included.", "A stack has a gap if r²SCAN gives it over 0.3 eV at its one k-point. The others are averaged in, and the mean is unsound if they are the majority.", "By our own rule, a cell is partly crystallised if its cations' strongest Bragg peak is over half a perfect crystal's. Glassy ones have 0.15 to 0.4 of it, and some lie between.", "The hybrid's gaps of these glasses can miss those of real films by about 2 eV either way. Silica's is 9.9 eV against a measured 8.9 (Afanas'ev and Stesmans, 2000).", "The quick quench leaves defects in some films, such as molecules of water, or silicon with under four anions."], "this_stack": {"electron_barrier_ev": 3.195, "hole_barrier_ev": 0.454, "r2scan_gap_at_one_k_point_ev": 1.606}, "mean_of_all_stacks": {"electron_barrier_ev": 3.158, "hole_barrier_ev": 0.491, "percent_with_a_gap": 100.0}, "partly_crystallised": false, "strongest_bragg_peak_of_the_cations": 0.366, "closest_pair_across_without_hydrogen": {"atoms": "S–O", "angstrom": 2.71}, "hydrogens_on_no_anion": 0, "oxygens_with_two_or_more_hydrogens": 0, "quench_ps": 15.3, "structure_from_learned_potential": {"lattice_angstrom": [[10.97, 0.0, 0.0], [-5.485, 9.5, 0.0], [0.0, 0.0, 23.349]], "sites_fractional": [["W", 0.1534, 0.6523, 0.0644], ["S", 0.8227, 0.32, 0.9966], ["S", 0.8195, 0.3191, 0.1308], ["W", 0.3219, 0.9856, 0.0624], ["S", 0.9877, 0.6519, 0.9963], ["S", 0.9856, 0.6519, 0.1306], ["W", 0.1557, 0.1525, 0.0641], ["S", 0.8199, 0.8193, 0.9976], ["S", 0.8221, 0.8198, 0.1311], ["W", 0.3205, 0.4851, 0.0648], ["S", 0.9878, 0.1537, 0.9991], ["S", 0.9876, 0.1515, 0.1306], ["W", 0.4878, 0.8194, 0.0641], ["S", 0.154, 0.4857, 0.9984], ["S", 0.1545, 0.4867, 0.1319], ["W", 0.4872, 0.319, 0.064], ["S", 0.1536, 0.9863, 0.9961], ["S", 0.1554, 0.9832, 0.1289], ["W", 0.6546, 0.653, 0.0644], ["S", 0.3203, 0.3192, 0.9977], ["S", 0.3213, 0.3189, 0.1315], ["W", 0.8202, 0.9852, 0.0643], ["S", 0.4871, 0.652, 0.9981], ["S", 0.4878, 0.6533, 0.1312], ["W", 0.6546, 0.1531, 0.0629], ["S", 0.3209, 0.817, 0.9964], ["S", 0.3215, 0.8206, 0.1305], ["W", 0.8204, 0.4855, 0.0634], ["S", 0.488, 0.1536, 0.996], ["S", 0.4874, 0.1516, 0.1298], ["W", 0.9869, 0.8181, 0.0633], ["S", 0.6536, 0.486, 0.9968], ["S", 0.6543, 0.4859, 0.1307], ["W", 0.9872, 0.3201, 0.0649], ["S", 0.6541, 0.9851, 0.9966], ["S", 0.6537, 0.9867, 0.13], ["O", 0.3091, 0.8583, 0.3677], ["La", 0.6492, 0.0062, 0.7772], ["Sc", 0.8121, 0.6908, 0.478], ["Sc", 0.9391, 0.5494, 0.5677], ["O", 0.748, 0.4189, 0.2629], ["O", 0.5419, 0.1586, 0.6233], ["O", 0.253, 0.7983, 0.7235], ["Sc", 0.3515, 0.1826, 0.7596], ["O", 0.8913, 0.8666, 0.3122], ["O", 0.5624, 0.6794, 0.625], ["O", 0.6544, 0.1655, 0.3412], ["La", 0.3509, 0.7202, 0.5894], ["O", 0.8404, 0.097, 0.6153], ["Sc", 0.6192, 0.3605, 0.4911], ["O", 0.9745, 0.124, 0.3542], ["O", 0.1634, 0.1875, 0.7682], ["O", 0.7591, 0.2234, 0.7226], ["La", 0.9017, 0.3037, 0.341], ["Sc", 0.3013, 0.1955, 0.4404], ["O", 0.3303, 0.4509, 0.5727], ["O", 0.4463, 0.815, 0.2711], ["O", 0.0003, 0.8234, 0.77], ["O", 0.5775, 0.9118, 0.4116], ["La", 0.0747, 0.8294, 0.6761], ["O", 0.8347, 0.5083, 0.4892], ["Sc", 0.8667, 0.2469, 0.5075], ["O", 0.4272, 0.3501, 0.8228], ["O", 0.1239, 0.547, 0.5651], ["Sc", 0.279, 0.149, 0.305], ["O", 0.9722, 0.7461, 0.4121], ["O", 0.377, 0.954, 0.4702], ["O", 0.7592, 0.5585, 0.8206], ["Sc", 0.4141, 0.9915, 0.6778], ["O", 0.9181, 0.8189, 0.8685], ["O", 0.2626, 0.5133, 0.7869], ["O", 0.2455, 0.0355, 0.8273], ["O", 0.5952, 0.5307, 0.4631], ["Sc", 0.1452, 0.5503, 0.7314], ["O", 0.0356, 0.3648, 0.6884], ["Sc", 0.0537, 0.01, 0.8221], ["O", 0.1449, 0.2028, 0.6295], ["Sc", 0.9388, 0.0585, 0.2739], ["O", 0.1168, 0.0169, 0.4727], ["O", 0.0593, 0.5613, 0.3392], ["Sc", 0.5964, 0.3493, 0.3337], ["O", 0.0607, 0.2867, 0.5369], ["O", 0.1314, 0.7637, 0.2593], ["O", 0.3112, 0.906, 0.6001], ["O", 0.5798, 0.7318, 0.7966], ["La", 0.5608, 0.045, 0.2526], ["O", 0.4155, 0.2081, 0.5218], ["O", 0.2831, 0.574, 0.6681], ["O", 0.8834, 0.8866, 0.6423], ["La", 0.8946, 0.6503, 0.3077], ["Sc", 0.1418, 0.3906, 0.6142], ["O", 0.2901, 0.3687, 0.4516], ["O", 0.8534, 0.0636, 0.4884], ["O", 0.7749, 0.824, 0.4242], ["La", 0.9811, 0.1352, 0.7031], ["O", 0.1942, 0.0308, 0.374], ["O", 0.0579, 0.1706, 0.8704], ["Sc", 0.1865, 0.4532, 0.4895], ["O", 0.4669, 0.0779, 0.7578], ["Sc", 0.471, 0.0494, 0.5441], ["La", 0.3882, 0.271, 0.6159], ["O", 0.5747, 0.9294, 0.5551], ["Sc", 0.3719, 0.761, 0.4303], ["O", 0.1691, 0.6767, 0.4577], ["Sc", 0.4498, 0.4978, 0.393], ["O", 0.2692, 0.0616, 0.6855], ["Sc", 0.9713, 0.9604, 0.3933], ["O", 0.7175, 0.6468, 0.7124], ["O", 0.3047, 0.4635, 0.8995], ["O", 0.3655, 0.3197, 0.3497], ["O", 0.5079, 0.2524, 0.4151], ["O", 0.7368, 0.9931, 0.2695], ["O", 0.7192, 0.774, 0.538], ["O", 0.6183, 0.5626, 0.3352], ["O", 0.5782, 0.936, 0.6795], ["La", 0.0051, 0.0435, 0.5534], ["Sc", 0.9773, 0.5523, 0.4233], ["Sc", 0.1831, 0.8748, 0.4314], ["O", 0.8902, 0.5884, 0.6485], ["Sc", 0.7647, 0.6737, 0.6175], ["Sc", 0.7746, 0.7606, 0.785], ["Sc", 0.9911, 0.678, 0.8272], ["O", 0.4776, 0.9128, 0.8427], ["O", 0.4576, 0.1801, 0.2778], ["La", 0.3757, 0.6763, 0.869], ["O", 0.1818, 0.7217, 0.849], ["Sc", 0.5189, 0.5727, 0.5384], ["O", 0.9767, 0.2659, 0.2527], ["Sc", 0.3109, 0.9049, 0.8056], ["La", 0.6321, 0.7968, 0.329], ["O", 0.8585, 0.9733, 0.7795], ["Sc", 0.2583, 0.7132, 0.3097], ["Sc", 0.5436, 0.0832, 0.413], ["O", 0.6225, 0.478, 0.5744], ["O", 0.4796, 0.3584, 0.7079], ["O", 0.1361, 0.1093, 0.2423], ["O", 0.7953, 0.4508, 0.3718], ["Sc", 0.7383, 0.1946, 0.639], ["Sc", 0.6854, 0.8932, 0.6181], ["O", 0.9721, 0.5486, 0.765], ["O", 0.6535, 0.1811, 0.486], ["O", 0.9327, 0.7356, 0.5539], ["La", 0.7463, 0.4407, 0.7265], ["O", 0.3829, 0.634, 0.3686], ["Sc", 0.2334, 0.3446, 0.8348], ["O", 0.8329, 0.3388, 0.5786], ["O", 0.4159, 0.6632, 0.4943], ["O", 0.9916, 0.3773, 0.4437], ["La", 0.4709, 0.5723, 0.7184], ["Sc", 0.6756, 0.8915, 0.4812], ["H", 0.1606, 0.819, 0.2249], ["H", 0.7173, 0.4065, 0.2236], ["H", 0.1568, 0.0939, 0.2038], ["H", 0.0439, 0.3255, 0.2245], ["H", 0.4478, 0.3382, 0.8618], ["H", 0.0287, 0.1695, 0.9094], ["H", 0.8826, 0.8133, 0.9068], ["H", 0.6841, 0.5177, 0.8481]]}, "structure_after_r2scan": {"lattice_angstrom": [[10.97, 0.0, 0.0], [-5.485, 9.5, 0.0], [0.0, 0.0, 23.349]], "sites_fractional": [["W", 0.1224, 0.6029, 0.0636], ["S", 0.7909, 0.2705, 0.9966], ["S", 0.7878, 0.2698, 0.1318], ["W", 0.2892, 0.936, 0.0622], ["S", 0.9559, 0.6034, 0.9961], ["S", 0.9559, 0.603, 0.131], ["W", 0.1235, 0.1033, 0.0636], ["S", 0.7883, 0.7703, 0.9978], ["S", 0.7902, 0.7692, 0.1322], ["W", 0.2892, 0.4379, 0.0634], ["S", 0.9534, 0.1023, 0.9991], ["S", 0.9563, 0.1026, 0.1317], ["W", 0.4561, 0.77, 0.064], ["S", 0.1212, 0.4352, 0.9969], ["S", 0.124, 0.4386, 0.1315], ["W", 0.456, 0.2701, 0.0625], ["S", 0.122, 0.9368, 0.9955], ["S", 0.1243, 0.936, 0.1301], ["W", 0.6226, 0.6036, 0.0647], ["S", 0.2888, 0.2715, 0.9956], ["S", 0.2918, 0.2722, 0.1296], ["W", 0.7881, 0.9357, 0.0653], ["S", 0.4574, 0.6038, 0.9973], ["S", 0.4555, 0.6039, 0.1317], ["W", 0.6228, 0.1036, 0.0631], ["S", 0.2896, 0.7682, 0.9957], ["S", 0.2892, 0.7707, 0.1305], ["W", 0.7894, 0.4365, 0.0638], ["S", 0.4568, 0.1036, 0.9951], ["S", 0.4543, 0.1028, 0.1295], ["W", 0.9565, 0.77, 0.0637], ["S", 0.6236, 0.4383, 0.9962], ["S", 0.6214, 0.435, 0.1305], ["W", 0.9557, 0.2709, 0.0654], ["S", 0.6236, 0.9363, 0.9968], ["S", 0.6209, 0.9368, 0.1315], ["O", 0.3167, 0.8676, 0.3665], ["La", 0.682, 0.057, 0.7831], ["Sc", 0.8159, 0.6996, 0.4755], ["Sc", 0.9497, 0.565, 0.5646], ["O", 0.7456, 0.4264, 0.2615], ["O", 0.5698, 0.1853, 0.6249], ["O", 0.3033, 0.8494, 0.7314], ["Sc", 0.3637, 0.2083, 0.7626], ["O", 0.8964, 0.8774, 0.3096], ["O", 0.5627, 0.7082, 0.6239], ["O", 0.656, 0.1796, 0.3424], ["La", 0.3539, 0.7292, 0.5877], ["O", 0.8542, 0.1168, 0.6043], ["Sc", 0.6261, 0.3718, 0.4929], ["O", 0.9956, 0.1386, 0.3513], ["O", 0.1724, 0.2072, 0.7732], ["O", 0.7784, 0.2718, 0.7305], ["La", 0.9064, 0.3079, 0.3404], ["Sc", 0.3105, 0.2088, 0.4405], ["O", 0.3463, 0.4672, 0.5834], ["O", 0.4484, 0.8196, 0.2688], ["O", 0.017, 0.8562, 0.7679], ["O", 0.5851, 0.9236, 0.4102], ["La", 0.1101, 0.8224, 0.6828], ["O", 0.8395, 0.52, 0.4884], ["Sc", 0.8713, 0.2476, 0.5121], ["O", 0.4386, 0.3668, 0.8323], ["O", 0.1319, 0.5538, 0.5593], ["Sc", 0.2817, 0.163, 0.3056], ["O", 0.9795, 0.7556, 0.4094], ["O", 0.3841, 0.9627, 0.4717], ["O", 0.7771, 0.579, 0.8155], ["Sc", 0.4449, 0.0275, 0.6834], ["O", 0.9282, 0.8332, 0.868], ["O", 0.2638, 0.5118, 0.786], ["O", 0.2588, 0.063, 0.8329], ["O", 0.5997, 0.5398, 0.4643], ["Sc", 0.1173, 0.5027, 0.7307], ["O", 0.0204, 0.329, 0.6826], ["Sc", 0.0643, 0.0291, 0.8256], ["O", 0.1569, 0.2048, 0.62], ["Sc", 0.9453, 0.0672, 0.2724], ["O", 0.1262, 0.0257, 0.4687], ["O", 0.0633, 0.5603, 0.338], ["Sc", 0.5998, 0.3583, 0.3351], ["O", 0.0734, 0.2975, 0.5314], ["O", 0.1309, 0.7615, 0.2576], ["O", 0.3319, 0.9246, 0.6074], ["O", 0.5829, 0.7417, 0.7943], ["La", 0.5596, 0.0529, 0.2575], ["O", 0.4237, 0.2189, 0.5226], ["O", 0.2554, 0.5803, 0.6689], ["O", 0.8903, 0.9049, 0.639], ["La", 0.8958, 0.6565, 0.3072], ["Sc", 0.1429, 0.3894, 0.609], ["O", 0.2985, 0.3827, 0.4525], ["O", 0.8596, 0.0698, 0.4844], ["O", 0.7811, 0.8328, 0.4218], ["La", 0.0126, 0.113, 0.6972], ["O", 0.2037, 0.0393, 0.3717], ["O", 0.0688, 0.1869, 0.877], ["Sc", 0.1822, 0.4651, 0.4831], ["O", 0.4918, 0.1197, 0.7638], ["Sc", 0.4851, 0.0646, 0.5475], ["La", 0.4005, 0.284, 0.6167], ["O", 0.5802, 0.94, 0.5536], ["Sc", 0.3805, 0.7733, 0.4303], ["O", 0.1745, 0.6807, 0.4543], ["Sc", 0.4572, 0.511, 0.3953], ["O", 0.283, 0.0843, 0.6903], ["Sc", 0.9806, 0.9706, 0.3916], ["O", 0.7248, 0.6727, 0.709], ["O", 0.2934, 0.4919, 0.9032], ["O", 0.3746, 0.3304, 0.3525], ["O", 0.5172, 0.2644, 0.417], ["O", 0.7462, 0.0149, 0.2717], ["O", 0.7259, 0.7832, 0.5367], ["O", 0.6249, 0.5742, 0.3359], ["O", 0.6261, 0.993, 0.6834], ["La", 0.0089, 0.0405, 0.5488], ["Sc", 0.979, 0.559, 0.4216], ["Sc", 0.191, 0.8842, 0.4297], ["O", 0.9022, 0.6102, 0.6442], ["Sc", 0.7831, 0.6986, 0.6149], ["Sc", 0.7796, 0.7801, 0.7829], ["Sc", 0.0077, 0.7035, 0.8208], ["O", 0.5038, 0.9445, 0.8485], ["O", 0.4587, 0.1937, 0.2765], ["La", 0.3851, 0.6973, 0.8576], ["O", 0.1947, 0.7523, 0.8493], ["Sc", 0.5253, 0.5854, 0.5405], ["O", 0.9866, 0.2748, 0.2484], ["Sc", 0.3385, 0.9436, 0.8116], ["La", 0.6386, 0.8052, 0.3285], ["O", 0.8673, 0.9933, 0.7816], ["Sc", 0.2621, 0.7171, 0.3105], ["Sc", 0.5528, 0.0959, 0.4166], ["O", 0.6322, 0.4956, 0.5766], ["O", 0.4849, 0.384, 0.7109], ["O", 0.1391, 0.1049, 0.2394], ["O", 0.8005, 0.4615, 0.3708], ["Sc", 0.7765, 0.2228, 0.6463], ["Sc", 0.6959, 0.92, 0.6178], ["O", 0.0035, 0.5949, 0.7519], ["O", 0.6615, 0.1934, 0.4891], ["O", 0.9444, 0.755, 0.5485], ["La", 0.7438, 0.4634, 0.7205], ["O", 0.3883, 0.6446, 0.3682], ["Sc", 0.2444, 0.3592, 0.8416], ["O", 0.852, 0.3584, 0.5808], ["O", 0.4247, 0.6739, 0.4935], ["O", 0.9862, 0.3803, 0.4424], ["La", 0.4728, 0.5943, 0.713], ["Sc", 0.6809, 0.8986, 0.48], ["H", 0.1622, 0.8457, 0.2351], ["H", 0.6973, 0.41, 0.2255], ["H", 0.1799, 0.1529, 0.2042], ["H", 0.0746, 0.3491, 0.2339], ["H", 0.4576, 0.3299, 0.8665], ["H", 0.03, 0.1826, 0.9142], ["H", 0.8884, 0.8152, 0.9059], ["H", 0.6941, 0.531, 0.8394]]}, "definitions": "The barrier for holes is the channel's valence edge less the insulator's, and that for electrons is the insulator's conduction edge less the channel's. By our own rule, the glass's valence edge passes over one filled level for every 20 anions, which in oxides usually puts it 0.2 to 0.7 eV under the highest, and with nitrogen can put it further. Its conduction edge passes over up to as many empty levels that are spread over fewer than ten atoms.", "run_times": ["r²SCAN and HSE06 on the channel in our DFT code, 2 runs (3 to 12 atoms): 22 to 28 s each on 16 vCPUs (AMD EPYC, Intel Xeon).", "melt, quench and vibrations of the glass with PET-MAD, 6 runs (100 atoms): 1,862 to 2,457 s each on 4 vCPUs (AMD EPYC).", "r²SCAN relaxation of the glass in our DFT code, 6 runs (100 atoms): 125 to 607 s each on 16 vCPUs (AMD EPYC, Intel Xeon).", "levels of the glass in our DFT code, once with HSE06 and twice with dielectric-dependent PBE0, 6 runs (100 atoms): 281 to 528 s each on 16 vCPUs (AMD EPYC).", "melt and quench of the film with PET-MAD, 16 runs (122 atoms): 1,379 to 2,052 s each on 4 vCPUs (AMD EPYC, Intel Xeon).", "relaxation of the sheet on the film with PET-MAD and D3, 16 runs (158 atoms): 393 to 631 s each on 4 vCPUs (AMD EPYC).", "r²SCAN+rVV10 relaxation of the stack in our DFT code, 16 runs (158 atoms): 63 to 123 s each on 16 vCPUs (AMD EPYC, Intel Xeon)."]}